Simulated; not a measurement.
{"property": "XPS core-level shifts at a defect", "host": "zinc-blende GaAs", "formula": "GaAs", "space_group": "F-43m", "defect": "Rh on a site of Ga", "symbol": "Rh_Ga(+2)", "charge": 2, "series": ["Core-level shifts of the host's atoms around a guest on a site of Ga in zinc-blende GaAs"], "method": "Every value is calculated by DFT, and not measured, in the plane-wave PAW program VASP 6.6.1. The cell has 216 sites, on a lattice from r²SCAN in our DFT code, with one mean-value k-point, a cutoff of 410 eV, a finer grid for the density than usual and the PAW files As_GW, Ga_GW and Rh_pv. The Ga that gets a hole has Ga_d_GW instead, whose d shell is in the valence, both with the hole and without, but not in the relaxation or the table of atoms. The start is the lowest state of this charge in an earlier search of many sites, shapes and spins, in r²SCAN and HSE06. Its relaxation is in the meta-GGA r²SCAN, as a closed shell. That state's bonds, charges and core levels are used to choose at most three atoms, within 5.5 Å of the defect. On that structure, r²SCAN, the screened hybrid HSE06 and the GGA PBEsol give each one's binding energy as the difference of two total energies (ΔSCF), without and with a whole core hole. Its electron leaves the cell, the valence electrons relax, and the atoms and the other core electrons are held. The hole has no spin, and there is no spin–orbit coupling. Such an energy holds a constant of the PAW file, so only its shift is given, from a reference in the same supercell. Our own code aligns each cell with the perfect one by its far atoms' core levels, and takes out the potential of a charged defect's images, as Kumagai and Oba's point charges (Phys. Rev. B 89, 195205) in the crystal's calculated static permittivity. Bader charges are from critic2, with the smooth valence density summed in the whole density's basins, so they can differ from all-electron ones. The warm-ups start from neutral atoms' density, which in a charged cell draws a harmless warning from VASP's mixer (BRMIX).", "definitions": "A positive shift is to a higher binding energy. It's that between two peaks of one sample, with one Fermi level, in the limit of few defects. A defect that moves the Fermi level also moves all the peaks together, which isn't counted. A charged defect's own potential is counted, with no screening by free carriers or by a nearby defect of the other sign. The initial-state part is from the Kohn–Sham core level in the ground state, and the screening part is the rest, which is negative where the electrons screen the hole better than at the reference. The final state is the one that an SCF with a closed shell reached, and there are no satellites, widths or intensities. Few atoms lie beside a dilute defect, so a shift doesn't show that its peak could be seen. A small v is a vacancy.", "lab_check": "This method missed its lab check, whose mark was a mean miss of 25%. On 36 shifts of a host's atom with one or two known bonds changed, r²SCAN's mean miss was 0.63 eV, or 56% of the measured shifts' mean size (59% in HSE06 and 52% in PBEsol). Of the 34 that were measured at 0.3 eV or more, it gave 33 the right sign and 1 almost no shift, but it gave the smaller shift of Si–H in silicon the wrong sign. All are lines of O, C, Si, Ge or As, so no metal's line was checked, and none was measured at a lone defect in a bulk crystal. They are of the same bond at a surface, at an interface or in a film, where its strain, screening and charge differ. Our shift was too large in 13 of the 14 where our defect was charged (mostly O–H), and too small in 15 of the 22 where it was neutral. On 6 shifts between two forms of a guest, mostly in heavily doped or implanted samples, r²SCAN's mean miss was 2.55 eV (89%), with every sign right. Most of that miss is from two shifts in SiO₂ between forms of opposite charge, which it made about 2.5 times too large.", "known_error": "In our tests in r²SCAN, a cell about twice as large moved 35 shifts at 16 charged defects by a mean 0.02 eV (1.5% of their mean size) and at most 0.08, and 12 shifts at 6 neutral ones by a mean 0.04 eV (6%) and at most 0.15, at a deep defect in silicon. A cutoff of 600 eV with harder PAW files for the light elements moved 20 shifts by a mean 0.01 eV (0.7%). Like atoms' core levels in the perfect cells differ by up to 0.04 eV, and mostly by under 0.01, so a shift of under 0.1 eV means little. Searching 47 defects again, with three times the random moves, found a state that was over 0.1 eV lower at 5 of their 154 stable charges (3%), all in oxides.", "notes": ["With one k-point, atoms that should be alike beside a deep defect in silicon can differ in their places and shifts, and the most shifted of them is the one given. This host's narrow gap probably gives it the same error.", "This PAW file for As freezes the shallow 3d shell that holds the hole, which can put its shifts off, above all beside O or F. "], "lines": [{"line": "Rh 3d", "atom": "Rh1", "which": "the defect's own Rh", "neighbours_in_r²SCAN": "4 As at 2.37 to 2.38 Å", "Bader_charge_in_r²SCAN_e": -0.11, "against": "the line of Rh_i(-1) in the same crystal", "no_value": {"r²SCAN": "With the core hole, the far atoms feel about half of the usual charge or less, by a rough test of ours. So unless a filled defect level is only polarised, the valence band may have given the defect much of an electron, leaving a hole spread over the cell, whose energy this cell can't give."}}, {"line": "As 3d", "atom": "As2", "which": "the As whose bonds the defect changes most, or one of several such, which is on or near a site of its own, 2.4 Å from the nearest part of the defect", "neighbours_in_r²SCAN": "1 Rh at 2.37 Å and 3 Ga at 2.52 Å", "Bader_charge_in_r²SCAN_e": -0.38, "against": "the line of As in the perfect crystal", "note": "With the hole the lowest empty level lies only 0.03 eV in r²SCAN above the highest filled one, at this k-point, and the far atoms feel only part of the charge that they do of a hole in the perfect crystal (62% in r²SCAN and 68% in HSE06). So some charge may have fallen towards that hole, or another final state may lie close by, and this shift is less sure.", "shift_eV": {"r²SCAN": 0.63, "HSE06": 0.75}, "no_value": {"PBEsol": "With the core hole, a level was partly filled."}, "agreement_between_methods": "The two methods agree on the sign. They span 0.12 eV, or 17% of their mean size.", "parts_in_r²SCAN_eV": {"initial_state": 0.91, "screening": -0.28}, "alignment_and_images_included_in_r²SCAN_eV": 0.3, "reference_sites_in_r²SCAN": [{"neighbours": "4 Ga at 2.45 Å", "Bader_charge_e": -0.67}]}, {"line": "Ga 2p", "atom": "Ga16", "which": "of the Ga at and around the defect, the one with the largest initial-state shift, which is on or near a site of its own, 4.0 Å from the nearest part of the defect", "neighbours_in_r²SCAN": "4 As at 2.44 to 2.52 Å", "Bader_charge_in_r²SCAN_e": 0.65, "against": "the line of Ga in the perfect crystal", "shift_eV": {"r²SCAN": 0.34, "HSE06": 0.38, "PBEsol": 0.3}, "agreement_between_methods": "The three methods agree on the sign. They span 0.08 eV, or 24% of their mean size.", "parts_in_r²SCAN_eV": {"initial_state": 0.4, "screening": -0.06}, "alignment_and_images_included_in_r²SCAN_eV": 0.29, "reference_sites_in_r²SCAN": [{"neighbours": "4 As at 2.45 Å", "Bader_charge_e": 0.67}]}], "structure_in_r²SCAN": {"shape": "One Rh lies on a 4-fold site of Ga, with 4 As at 2.37 to 2.38 Å.", "largest_force_eV_per_Å": 0.02, "triplet_above_the_closed_shell_at_this_structure_and_k_point_eV": 0.44, "nearest_and_most_shifted_atoms": {"columns": "atom, x, y and z (Å from the defect's middle), Bader charge (e), and initial-state shift (eV; As 3d, Ga 2p and Rh 3d) from its own site in the perfect crystal, or for one of the defect's own atoms from its reference. The initial-state shifts of Ga are rough here, with the d shell frozen, which has moved them by up to 0.6 eV, or more than their size", "rows": ["Rh1 0.000 0.000 0.000 -0.11 +3.39", "As2 -1.368 1.365 -1.367 -0.38 +0.91", "As3 1.351 -1.355 -1.413 -0.41 +0.84", "As4 -1.413 -1.354 1.351 -0.41 +0.84", "As5 1.354 1.412 1.354 -0.41 +0.84", "Ga6 2.813 -0.012 2.814 +0.65 +0.43", "Ga7 2.812 -2.815 0.011 +0.65 +0.43", "Ga8 0.010 -2.815 2.813 +0.65 +0.43", "Ga9 2.821 0.058 -2.865 +0.65 +0.41", "Ga10 2.822 2.864 -0.059 +0.65 +0.41", "Ga11 -0.060 2.864 2.823 +0.65 +0.41", "Ga12 -2.866 0.058 2.822 +0.65 +0.41", "Ga13 -0.061 -2.825 -2.865 +0.65 +0.41", "Ga14 -2.866 -2.825 -0.059 +0.65 +0.41", "Ga15 0.023 2.849 -2.850 +0.65 +0.43", "Ga16 -2.852 2.849 0.024 +0.65 +0.43"]}, "references": {"Rh_i(-1)": "One Rh lies between the sites, with 3 Ga at 2.47 to 2.49 Å and 4 As at 2.47 to 3.13 Å."}, "primitive_cell_Å": ["2.8340 -2.8341 0.0000", "-2.8340 0.0000 -2.8340", "2.8340 2.8341 0.0000"], "supercell_matrix": [[3, 6, 3], [3, 0, 3], [3, 0, -3]], "nearest_image_Å": 17}, "run_times": ["r²SCAN relaxation in VASP, with core levels and a triplet's single point, 2 runs (216 to 217 atoms): 1,180 to 1,612 s each on 16 vCPUs (AMD EPYC, Intel Xeon).", "r²SCAN relaxation of the perfect cell in VASP, with core levels (216 atoms): 655 s on 16 vCPUs (AMD EPYC).", "r²SCAN single point in VASP, and its Bader charges in critic2, 3 runs (216 to 217 atoms): 842 to 1,112 s each on 16 vCPUs (AMD EPYC).", "r²SCAN single points without a core hole and with each, in VASP, from a semilocal warm-up, 5 runs (216 to 217 atoms): 632 to 5,620 s each on 16 vCPUs (AMD EPYC, Intel Xeon).", "HSE06 single point without a core hole, in VASP, from a semilocal warm-up, 4 runs (216 atoms): 1,531 to 2,638 s each on 16 vCPUs (AMD EPYC, Intel Xeon).", "HSE06 single point with a core hole, in VASP, from a semilocal warm-up, 4 runs (216 atoms): 1,613 to 2,554 s each on 16 vCPUs (AMD EPYC, Intel Xeon).", "PBEsol single points without a core hole and with each, in VASP, from a semilocal warm-up, 4 runs (216 atoms): 547 to 1,657 s each on 16 vCPUs (AMD EPYC).", "PBEsol single point without a core hole, in VASP, from a semilocal warm-up (216 atoms): 140 s on 16 vCPUs (Intel Xeon)."]}